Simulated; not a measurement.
{"formula": "IrSi3P2", "space_group": "P1", "property": "orbital make-up of the electronic states", "method": {"name": "r²SCAN, with Löwdin's projections of the states", "program": "our DFT code", "known_error": "In our tests on 61 crystals, our DFT code and VASP agreed within 0.05 eV on a centre and 1 point on a share nine times in ten, but another choice of orbitals often changes a share by 10 to 60% of itself, and typically moves a centre by 0.1 eV, or by 0.3 for an early metal's d and 0.7 for a metal's p."}, "notes": ["Our DFT code projects the states on free atoms' orbitals, made orthogonal by Löwdin's method, and our own script averages over energy, so counts and shares are approximate.", "A shell's centre is the mean energy of the middle 80% of its filled states, over all its element's atoms, and its marks are the means around their 10% and 90% points. Its count includes its share of the bonds, so a formally empty shell has one too.", "Energies are from the valence-band top, and states are counted down to −12 eV, or −17 for Si 3p and P 3p. A shell may have gaps between its marks, so its centre is a mean and needn't be a level. Weight in a distant band can pull a mark far out, and the centre too.", "The shares of the highest filled and the lowest empty state are means over any states that are degenerate with them. Those within 0.3 eV can differ, since a flatter band nearby can outweigh that state.", "The rest of the states lies in shells that aren't named, such as most elements' outer s, or in no orbital, as between the atoms. Most metals' empty p shells aren't projected on, so their neighbours' counts and shares take in part of that weight.", "These states are calculated without spin–orbit coupling, which would split Ir 5d."], "values": {"filled_shells": {"Ir 5d": {"electrons_per_atom": 8.1, "centre_eV": -3.22, "lower_mark_eV": -5.8, "upper_mark_eV": -1.2}, "Si 3p": {"electrons_per_atom": 2.6, "centre_eV": -4.0, "lower_mark_eV": null, "upper_mark_eV": -0.8}, "P 3p": {"electrons_per_atom": 3.6, "centre_eV": -3.96, "lower_mark_eV": -8.1, "upper_mark_eV": -1.1}}, "shares_within_0.3_eV_of_the_valence_band_top_percent": {"Si 3p": 51, "P 3p": 25, "Ir 5d": 11, "the rest": 13}, "shares_within_0.3_eV_of_the_conduction_band_bottom_percent": {"Si 3p": 32, "Ir 5d": 28, "P 3p": 16, "the rest": 24}, "shares_of_the_highest_filled_state_percent": {"Si 3p": 54, "P 3p": 28, "Ir 5d": 6, "the rest": 12}, "shares_of_the_lowest_empty_state_percent": {"Ir 5d": 30, "Si 3p": 28, "P 3p": 15, "the rest": 27}}, "structure": {"cell": {"a": 5.12, "b": 5.512, "c": 7.581, "alpha": 94.83, "beta": 93.4, "gamma": 109.32}, "sites": [["Ir", "1a", 0, 0, 0], ["Ir", "1a", 0.1248, 0.2476, 0.3958], ["Si", "1a", 0.1921, 0.7263, 0.8242], ["Si", "1a", 0.339, 0.998, 0.2262], ["Si", "1a", 0.4796, 0.2811, 0.6398], ["Si", "1a", 0.6946, 0.6108, 0.0847], ["Si", "1a", 0.7762, 0.2468, 0.1703], ["Si", "1a", 0.8132, 0.8711, 0.4942], ["P", "1a", 0.3161, 0.3879, 0.8979], ["P", "1a", 0.4302, 0.6502, 0.3099], ["P", "1a", 0.6303, 0.965, 0.7504], ["P", "1a", 0.9207, 0.5218, 0.5714]], "relaxed_in": "r²SCAN", "starting_structure": "a calculated one from the Alexandria database"}, "ground_state": {"method": "r²SCAN", "program": "our DFT code", "energy_above_hull_meV_per_atom": 84, "magnetic_order": "none"}, "notes_on_the_results": {"notes": ["Part of Si 3p lies far down, among the s bands, which pull its lower mark down to −10.2 eV, so that isn't given as a value.", "The remaining notes are on the crystal's structure and ground state.", "At its size, the gap in r²SCAN is typically 20 to 40% too narrow, by our tests, and can be under half the real one."]}, "run_times": {"this_property": ["Our DFT code, r²SCAN single point with density of states (12 atoms, 144 k-points, 1,056-point k-mesh for the density of states): 54 s on 16 vCPUs (AMD EPYC)."]}}